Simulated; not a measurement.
{"formula": "RbCdScCl6", "space_group": "P-31c", "property": "refractive index and optical absorption", "method": {"name": "r²SCAN+rVV10 by independent particles, moved to HSE06's gap, without excitons, local fields, phonons or spin–orbit coupling", "program": "dft", "known_error": "In our tests on 54 crystals with direct gaps over 1.2 eV, it missed the refractive index measured below the gap by 3% on average, while Abbe numbers were about a quarter too high, and absorption near the edge was often only half the measured."}, "notes": ["The onsets rest on HSE06's gap, which is too narrow in such halides, and leave out excitons, which lower a real edge and so take back part of that error. In our tests on five, that gap lay from 1.5 eV under the measured edge of absorption to 0.3 above it.", "The remaining notes are on the crystal's structure and ground state.", "The gap of a halide in r²SCAN+rVV10 is typically 25 to 35% too narrow, by our tests."], "structure": {"cell": {"a": 6.667, "c": 14.105}, "sites": [["Rb", "2b", 0, 0, 0], ["Cd", "2c", "1/3", "2/3", 0.25], ["Sc", "2d", "2/3", "1/3", 0.25], ["Cl", "12i", 0.0148, 0.3805, 0.6463]], "relaxed_in": "r²SCAN+rVV10", "starting_structure": "a calculated one from the Alexandria database"}, "values": {"refractive_index_at_long_wavelengths": 1.69, "electronic_permittivity": 2.86, "refractive_index_at_589_nm": 1.72, "refractive_index_at_589_nm_by_polarisation": {"across c": 1.73, "along c": 1.71}, "birefringence_at_long_wavelengths": 0.018, "birefringence_at_589_nm": 0.021, "abbe_number": 34, "onset_of_direct_absorption_at_1_per_μm_eV": 5.28, "onset_above_band_gap_eV": 0.0, "onset_of_direct_absorption_at_10_per_μm_eV": 5.65, "direct_absorption_at_589_nm_per_μm": 0, "efficiency_of_an_ideal_solar_cell_0.5_μm_thick_by_direct_absorption_percent": 0.0}, "ground_state": {"method": "r²SCAN+rVV10", "program": "dft", "energy_above_hull_meV_per_atom": 25, "magnetic_order": "none"}, "notes_on_the_results": {"notes": ["Every transition is moved up by 1.07 eV, which makes the least direct gap 5.27 eV, as in HSE06. That is also its band gap.", "The transition across r²SCAN+rVV10's least direct gap, at Γ, is weak: its Kane energy 2|p|²/m is 0.18 eV, as a mean over polarisations (0.26 across c and 0.00 along c). Several states lie at each end, and the Kane energy is summed over those at one end. The first transition at that point whose mean Kane energy is 1 eV or more lies 0.40 eV higher.", "Some polarisation reaches 1 per μm at 5.27 eV, and at 5.43 eV all of them do, a spread of 0.15 eV. By axis, it is first reached at 5.27 eV across c and 5.43 eV along c.", "Up to 12 eV, the mean ε₂, smoothed by 0.1 eV, has 6 peaks, of which the lowest in energy and the most prominent are 2.8 at 6.1 eV, 3.7 at 7.5 eV, 3.1 at 9.2 eV and 2.8 at 10.9 eV."]}, "run_times": {"this_property": ["HSE06 single point with band energies (18 atoms, 12 k-points, bands at 5 k-points): 51 s on 16 vCPUs (Intel Xeon).", "r²SCAN+rVV10 single point with independent-particle optics (18 atoms, 48 k-points, 187 bands, k·p interpolation between the k-points): 84 s on 4 vCPUs (Intel Xeon).", "r²SCAN+rVV10 single point with independent-particle optics (18 atoms, 48 k-points, 1 k-point for the optics, 56 empty bands): 42 s on 4 vCPUs (Intel Xeon).", "Together these used 22 vCPU-minutes."]}}